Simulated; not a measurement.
{"formula": "BaPdIn4", "space_group": "Cmcm", "property": "electric field gradients and quadrupole couplings", "method": {"name": "r²SCAN", "program": "dft", "known_error": "In our tests on 74 crystals, 83 quadrupole couplings of various elements lay typically 10% from the measured ones, and within 25% four times in five, though small ones can be far off."}, "notes": ["The gradients are for atoms at rest. Vzz is the tensor's principal value of largest size. A coupling is the size of eQVzz/h, for the isotope's tabulated quadrupole moment Q (Stone, IAEA, INDC(NDS)-0833, 2021). A site's number counts its element's sites in the structure's order.", "Spin–orbit coupling is left out, which can move the gradients at and beside In. In our tests it moved some heavy elements' by next to nothing, and Bi's in Bi₂Se₃ by over half."], "caution": "Some of these results are doubtful; see the notes after them.", "values": {"sites": {"Ba": {"Vzz_1e21_V_per_m2": 6.19, "asymmetry": 0.52, "isotope": "137Ba", "quadrupole_coupling_size_MHz": 35.3, "highest_NQR_line_MHz": 18.4}, "Pd": {"Vzz_1e21_V_per_m2": null}, "In1": {"Vzz_1e21_V_per_m2": -6.53, "asymmetry": 0.94, "Vzz_axis": "at 76° to its shortest bond (to In)", "isotope": "115In", "quadrupole_coupling_size_MHz": 122, "highest_NQR_line_MHz": 18.8}, "In2": {"Vzz_1e21_V_per_m2": -14.0, "asymmetry": 0.21, "Vzz_axis": "along b (towards a neighbouring Pd)", "isotope": "115In", "quadrupole_coupling_size_MHz": 261, "highest_NQR_line_MHz": 43.4}, "In3": {"Vzz_1e21_V_per_m2": -8.97, "asymmetry": 0.99, "isotope": "115In", "quadrupole_coupling_size_MHz": 167, "highest_NQR_line_MHz": 25.5}}}, "structure": {"cell": {"a": 4.699, "b": 17.746, "c": 7.499}, "sites": [["Ba", "4c", 0, 0.3803, 0.25], ["Pd", "4c", 0, 0.7238, 0.25], ["In", "4a", 0, 0, 0], ["In", "4c", 0, 0.5736, 0.25], ["In", "8f", 0, 0.1882, 0.0524]], "relaxed_in": "r²SCAN", "starting_structure": "a calculated one from the Open Quantum Materials Database"}, "ground_state": {"method": "r²SCAN", "program": "dft", "energy_above_hull_meV_per_atom": 28, "magnetic_order": "none"}, "notes_on_the_results": {"notes": ["In 10²¹ V/m², Vzz comes out as −0.71 (asymmetry 0.62) at Pd. That isn't given as a value, since it changes much with the k-points.", "By Löwdin's projections, In1's p orbital along the axis of Vzz holds 0.68 electrons, and the two across it 0.59 each on average; In2's p orbital along the axis of Vzz holds 0.70 electrons, and the two across it 0.56 each on average; In3's p orbital along the axis of Vzz holds 0.73 electrons, and the two across it 0.64 each on average. These counts move charge from anions to cations, so they compare only between sites with like neighbours, and to about 0.03 electron. In our tests an imbalance of under 0.2 electron followed the gradient poorly.", "At Ba, a coarser mesh of k-points may change the gradient by up to a quarter, or by 0.04 × 10²¹ V/m² where it is small.", "Where the asymmetry is near 1, Vzz's sign and axis say little."]}, "run_times": {"this_property": ["r²SCAN single point with electric field gradients, 2 runs (12 atoms): 11 s (360 k-points) and 28 s (756 k-points) on 16 vCPUs (AMD EPYC).", "r²SCAN single point (12 atoms, 360 k-points): 21 s on 16 vCPUs (AMD EPYC).", "Together these used 16 vCPU-minutes."]}}